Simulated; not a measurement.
{"formula": "Ti4NiRu3", "space_group": "Pmmm", "property": "relaxed structure and formation energy", "method": {"name": "r²SCAN", "program": "dft", "known_error": "On magnetic metals in our tests, it missed measured formation enthalpies by 0.08 eV per atom and volumes by 2% on average. Its competing phases and elements may have used any of our builds. Put on one zero, their energies agreed within 0.13 meV per atom in nine of ten, but about one magnetic run in fifty ended in another state."}, "notes": ["A learned potential took the relaxation's first steps, and DFT finished it. No distortion of lower symmetry was looked for, except any that an order of spins or orbitals brings, so the crystal may be unstable against one.", "The hull is built from a list of measured and predicted phases of these elements, in the same method. Most of those were relaxed by a learned potential and then loosely by DFT, which in a few left the potential's cell as it was.", "In our tests the cohesive energies of 22 transition metals missed by 0.4 eV per atom on average, and a compound carries its elements' errors in proportion.", "The states at the Fermi level are averaged over about 0.1 eV.", "A label such as Ti1 counts that element's sites, in the structure's order.", "The formation energy is relative to ω-Ti (lower in r²SCAN than its usual form), ferromagnetic fcc Ni and hcp Ru.", "Our list of phases has no other structure of this formula, so none was compared.", "r²SCAN can give a metal moments that are too large, or that the real one lacks, and can choose the wrong order."], "structure": {"cell": {"a": 3.072, "b": 4.301, "c": 8.607}, "sites": [["Ti", "1a", 0, 0, 0], ["Ti", "1c", 0, 0, 0.5], ["Ti", "2r", 0, 0.5, 0.2474], ["Ni", "1f", 0.5, 0.5, 0], ["Ru", "1h", 0.5, 0.5, 0.5], ["Ru", "2s", 0.5, 0, 0.2471]], "relaxed_in": "r²SCAN", "before_relaxation": {"source": "a calculated one from the Alexandria database", "space_group": "Pmmm", "cell": {"a": 3.078, "b": 4.335, "c": 8.664}, "sites": [["Ti", "1a", 0, 0, 0], ["Ti", "1c", 0, 0, 0.5], ["Ti", "2r", 0, 0.5, 0.2474], ["Ni", "1f", 0.5, 0.5, 0], ["Ru", "1h", 0.5, 0.5, 0.5], ["Ru", "2s", 0.5, 0, 0.247]]}}, "values": {"formation_energy_eV_per_atom": -0.698, "energy_above_hull_meV_per_atom": 31, "cohesive_energy_eV_per_atom": 5.98, "band_gap_eV": 0.0, "states_at_fermi_level_per_eV_per_atom": 0.35, "unenhanced_sommerfeld_coefficient_mJ_per_K2_per_mol_of_atoms": 0.82, "density_g_per_cm3": 8.08, "volume_Å3_per_atom": 14.21, "magnetic_order": "antiferromagnetic", "kind_of_order_is_decided_in_this_method": true, "net_moment_μB_per_formula_unit": 0.0, "dimensions_of_bonding": 3, "is_polar": false, "nearest_neighbours_Å": {"Ti–Ru": 2.62, "Ti–Ni": 2.63}, "neighbours": {"Ti1": "4 Ru at 2.62 Å, 4 Ni at 2.64 Å and 6 Ti (4 at 3.03 and 2 at 3.07 Å)", "Ti2": "8 Ru (4 at 2.64 and 4 at 2.66 Å) and 6 Ti (4 at 3.06 and 2 at 3.07 Å)", "Ti3": "2 Ni at 2.63 Å, 6 Ru (4 at 2.64 and 2 at 2.66 Å) and 6 Ti (2 at 3.03, 2 at 3.06 and 2 at 3.07 Å)", "Ni": "8 Ti (4 at 2.63 and 4 at 2.64 Å), 4 Ru at 3.02 Å and 2 Ni at 3.07 Å", "Ru1": "8 Ti (4 at 2.64 and 4 at 2.66 Å) and 6 Ru (4 at 3.06 and 2 at 3.07 Å)", "Ru2": "8 Ti (2 at 2.62, 4 at 2.64 and 2 at 2.66 Å), 2 Ni at 3.02 Å and 4 Ru (2 at 3.06 and 2 at 3.07 Å)"}, "lowest_mixture_of_other_formulas": [{"formula": "TiRu", "space_group": "Pm-3m", "share_of_atoms": 0.75, "formation_energy_eV_per_atom": -0.839, "structure_is_from": "the Materials Project"}, {"formula": "TiNi", "space_group": "Cmcm", "share_of_atoms": 0.25, "formation_energy_eV_per_atom": -0.4, "structure_is_from": "the Materials Project"}], "energy_above_that_mixture_meV_per_atom": 31}, "run_times": {"relaxation_and_ground_state": ["The learned potential PET-OMat, first guess at the structure, which DFT may not use (8 atoms): 9 s on 4 vCPUs (AMD EPYC).", "r²SCAN single point, 9 runs: from 10 s (8 atoms, 288 k-points, light settings) to 46 s (16 atoms, 128 k-points, spin-polarised, light settings) on 4 vCPUs (AMD EPYC), summing to 3.4 min.", "r²SCAN single point, 10 runs (spin-polarised): from 13 s (16 atoms, 144 k-points, light settings) to 29 s (32 atoms, 72 k-points, light settings) on 16 vCPUs, summing to 3.2 min.", "r²SCAN relaxation, 2 runs (8 atoms, spin-polarised): 15 s (324 k-points, 5 steps) and 24 s (704 k-points, 4 steps) on 16 vCPUs (AMD EPYC).", "r²SCAN single point with band energies (16 atoms, 384 k-points, bands at 183 k-points, spin-polarised): 53 s on 16 vCPUs (AMD EPYC).", "Together these used 90 vCPU-minutes."]}}